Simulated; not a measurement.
{"formula": "HfZrTiNi2Pd2As4", "space_group": "Pm", "property": "Bader charges", "method": {"name": "r²SCAN, with Bader's analysis of the density", "program": "our DFT code", "known_error": "In our tests on over 100 crystals, our DFT code's and VASP's mean charges of an element differed by 0.01 e in the median, and by about 0.3 e at most, in perchlorates, where our DFT code's match a calculation with all the electrons."}, "notes": ["Sites are numbered by element in the order of the structure's list, and are given only where an element's atoms differ by 0.05 e or more.", "A Bader charge is not an oxidation state: in a salt it's usually smaller, and in an alloy it also counts how the atoms share the space.", "Our own script averages the atoms' charges, and gives any maximum of the density on a bond between two like atoms of a non-metal or metalloid to those atoms.", "Electrons between the atoms, as in an electride, count as an atom's unless the density has a maximum there.", "The values leave out spin–orbit coupling."], "values": {"mean_charges_e": {"Hf": 1.66, "Zr": 1.71, "Ti": 1.43, "Ni": -0.17, "Pd": -0.45, "As": -0.89}, "charges_of_unlike_sites_e": {"As1": -0.65, "As2": -0.86, "As3": -1.13, "As4": -0.93}, "mean_basin_volumes_Å3": {"Hf": 13.4, "Zr": 13.6, "Ti": 10.4, "Ni": 12.9, "Pd": 18.5, "As": 20.5}}, "structure": {"cell": {"a": 6.413, "b": 3.801, "c": 7.486, "beta": 91.33}, "sites": [["Hf", "1a", 0, 0, 0], ["Zr", "1b", 0.0735, 0.5, 0.3805], ["Ti", "1a", 0.5042, 0, 0.8843], ["Ni", "1b", 0.1666, 0.5, 0.7526], ["Ni", "1b", 0.6865, 0.5, 0.1293], ["Pd", "1a", 0.3888, 0, 0.2675], ["Pd", "1a", 0.8994, 0, 0.6287], ["As", "1a", 0.3064, 0, 0.5939], ["As", "1a", 0.777, 0, 0.3044], ["As", "1b", 0.2997, 0.5, 0.0526], ["As", "1b", 0.7663, 0.5, 0.8176]], "relaxed_in": "r²SCAN", "starting_structure": "a calculated one from the Open Quantum Materials Database"}, "ground_state": {"method": "r²SCAN", "program": "our DFT code", "energy_above_hull_meV_per_atom": 21, "magnetic_order": "none"}, "run_times": {"this_property": ["Our DFT code, r²SCAN single point with Bader charges (11 atoms, 480 k-points): 60 s on 16 vCPUs (Intel Xeon)."]}}